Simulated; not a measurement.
{"formula": "PbSe2", "space_group": "Pa-3", "property": "dielectric response", "method": {"name": "r²SCAN perturbation theory for the field, and r²SCAN+rVV10 finite displacements for the vibrations, at 0 K", "program": "dft", "known_error": "In our tests of r²SCAN on salts of Pb or Bi, without spin–orbit coupling, the static permittivity was typically 17% from the measured one and up to 68% (12 crystals), and the electronic permittivity was typically 26% too low where it was over 10 (6 crystals)."}, "notes": ["The indices and the reflectance, at normal incidence, hold well below the gap and above the vibrations, and the polarisability is by Clausius and Mossotti's relation.", "Tensors have x along a and y in the plane of a and b, and a Born tensor is that of the atom at its site's listed position, with a row for each direction of the field.", "The listed frequencies are harmonic, at Γ and transverse, with each degenerate set given once. Stability away from Γ wasn't calculated.", "The remaining notes are on the crystal's structure and ground state.", "The ground state's two gaps alone don't show whether spin–orbit coupling has inverted the bands.", "Without spin–orbit coupling, the gap in r²SCAN+rVV10 of a compound of Pb, Bi or Po can be far wider than the real one, as it is in PbTe and Bi₂Te₃.", "With spin–orbit coupling a gap in r²SCAN+rVV10 is usually too narrow, unless the bands are inverted, so it needn't be nearer the real one than the gap without."], "caution": "Some of these results are doubtful; see the notes after them.", "structure": {"cell": {"a": 7.179}, "sites": [["Pb", "4a", 0, 0, 0], ["Se", "8c", 0.4048, 0.4048, 0.4048]], "relaxed_in": "r²SCAN+rVV10", "starting_structure": "a calculated one from the Open Quantum Materials Database"}, "values": {"static_permittivity": 24.2, "electronic_permittivity": 11.2, "ionic_permittivity": 13.0, "refractive_index": 3.35, "principal_refractive_indices": [3.353, 3.353, 3.353], "birefringence": 0.0, "reflectance_below_the_gap": 0.292, "electronic_polarisability_Å3_per_formula_unit": 17.1, "static_permittivity_tensor": [[24.2, 0, 0], [0, 24.2, 0], [0, 0, 24.2]], "electronic_permittivity_tensor": [[11.2, 0, 0], [0, 11.2, 0], [0, 0, 11.2]], "born_charges_e": [{"site": "Pb", "mean": 3.77, "tensor": [[3.77, -0.2, -0.3], [-0.3, 3.77, -0.2], [-0.2, -0.3, 3.77]]}, {"site": "Se", "mean": -1.89, "tensor": [[-1.89, 0.72, 0.63], [0.63, -1.89, 0.72], [0.72, 0.63, -1.89]]}], "infrared_active_frequencies_cm-1": [27, 32, 64, 84, 91], "permittivity_that_each_adds": [0.0, 0.67, 1.13, 1.36, 9.83], "other_optical_frequencies_cm-1": [12, 37, 73, 85, 118, 119, 127, 264, 271], "highest_polar_longitudinal_frequency_cm-1": 129}, "ground_state": {"method": "r²SCAN+rVV10", "program": "dft", "energy_above_hull_meV_per_atom": 67, "magnetic_order": "none"}, "notes_on_the_results": {"notes": ["The least direct gap is only 0.81 eV in r²SCAN+rVV10, whose gaps are usually too narrow, and spin–orbit coupling is left out, so the electronic permittivity and the figures that follow from it may be far off.", "Of the 13.0 that the ions add to the mean permittivity, 9.83 comes from the vibration at 91 cm⁻¹ (kinetic energy 51% Se and 49% Pb), 1.36 from that at 84 cm⁻¹ (59% Pb and 41% Se) and 1.13 from that at 64 cm⁻¹ (69% Pb and 31% Se). The lowest vibration that adds 0.1 or more is at 32 cm⁻¹ (86% Se and 14% Pb), and adds 0.67. The polar vibrations' mean frequency, weighted by what each adds and taken over inverse squares, is 75 cm⁻¹.", "The lowest optical vibration's kinetic energy is 54% Se and 46% Pb, and the highest one's 100% Se.", "The lowest frequency is too near zero to tell whether the crystal would distort, since for such a vibration a real one under 20 cm⁻¹ can't be told from an imaginary one.", "Spin–orbit coupling more than halves the gap in r²SCAN+rVV10, so these values, which leave it out, may be far off.", "The structure's symmetry forbids piezoelectricity.", "The remaining notes are on the crystal's structure and ground state.", "Another structure of this formula, one from the Materials Project in space group I4/mcm, lies 37 meV per atom below the crystal."]}, "run_times": {"this_property": ["r²SCAN+rVV10 finite-difference Γ-point phonons with their ground state (12 atoms, 54 k-points): 32 s on 16 vCPUs (AMD EPYC).", "r²SCAN DFPT permittivity and Born charges with their ground state (12 atoms, 54 k-points, 432-point k-mesh for the density and further k-points of its own for the field's response): 80 s on 16 vCPUs (AMD EPYC).", "Together these used 30 vCPU-minutes."]}}